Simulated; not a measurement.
{"formula": "Ca5Mg", "space_group": "Cmmm", "property": "relaxed structure and formation energy", "method": {"name": "r²SCAN", "program": "dft", "known_error": "On alloys and other crystals with few anions or none in our tests, it missed measured formation enthalpies by 0.05 eV per atom and volumes by 1.5% on average. Its competing phases and elements may have used any of our builds. Put on one zero, their energies agreed within 0.13 meV per atom in nine of ten, but about one magnetic run in fifty ended in another state."}, "notes": ["The hull is built from a list of measured and predicted phases of these elements, in the same method. Most of those were relaxed by a learned potential and then loosely by DFT, which in a few left the potential's cell as it was.", "The states at the Fermi level are averaged over about 0.1 eV.", "A label such as Ca1 counts that element's sites, in the structure's order.", "The formation energy is relative to fcc Ca and hcp Mg."], "values": {"formation_energy_eV_per_atom": 0.002, "energy_above_hull_meV_per_atom": 35, "cohesive_energy_eV_per_atom": 2.02, "band_gap_eV": 0.0, "states_at_fermi_level_per_eV_per_atom": 1.07, "unenhanced_sommerfeld_coefficient_mJ_per_K2_per_mol_of_atoms": 2.52, "density_g_per_cm3": 1.6, "volume_Å3_per_atom": 38.83, "magnetic_order": "none", "dimensions_of_bonding": 3, "is_polar": false, "nearest_neighbours_Å": {"Ca–Mg": 3.68, "Ca–Ca": 3.72}, "neighbours": {"Ca1": "8 Ca at 3.72 Å and 4 Mg at 3.82 Å [cuboctahedron]", "Ca2": "10 Ca at 3.72 to 3.96 Å and 2 Mg at 3.76 Å [cuboctahedron]", "Ca3": "2 Mg at 3.68 Å and 10 Ca at 3.72 to 3.97 Å [cuboctahedron]", "Mg": "12 Ca (4 at 3.68, 4 at 3.76 and 4 at 3.82 Å) [cuboctahedron]"}, "lowest_mixture_of_other_formulas": [{"formula": "Ca", "share_of_atoms": 0.75}, {"formula": "CaMg2", "space_group": "P6_3/mmc", "share_of_atoms": 0.25, "formation_energy_eV_per_atom": -0.131, "structure_is_from": "the Materials Project"}], "energy_above_that_mixture_meV_per_atom": 35}, "structure": {"cell": {"a": 5.343, "b": 15.989, "c": 5.455}, "sites": [["Ca", "2a", 0, 0, 0], ["Ca", "4i", 0, 0.3378, 0], ["Ca", "4j", 0, 0.1581, 0.5], ["Mg", "2c", 0.5, 0, 0.5]], "relaxed_in": "r²SCAN", "before_relaxation": {"source": "a calculated one from the Alexandria database", "space_group": "Cmmm", "cell": {"a": 5.343, "b": 15.952, "c": 5.367}, "sites": [["Ca", "2a", 0, 0, 0], ["Ca", "4i", 0, 0.338, 0], ["Ca", "4j", 0, 0.1591, 0.5], ["Mg", "2c", 0.5, 0, 0.5]]}}, "notes_on_the_results": {"notes": ["DFT reaches this structure both by itself and after a learned potential has taken the relaxation's first steps. No distortion of lower symmetry was looked for, except any that an order of spins or orbitals brings, so the crystal may be unstable against one.", "Another structure of this formula, one from the Materials Project in space group C2/m, lies 5 meV per atom below the crystal, which counts as a tie, and has nearly the same volume.", "No lower state came from starting with parallel or opposed spins."]}, "run_times": {"relaxation_and_ground_state": ["The learned potential PET-MAD, first guess at the structure, which DFT may not use (6 atoms): 12 s on 4 vCPUs (Intel Xeon).", "r²SCAN single point, 11 runs: from 9 s (6 atoms, 160 k-points, light settings) to 36 s (6 atoms, 160 k-points, spin-polarised, light settings) on 4 vCPUs (Intel Xeon), summing to 4.4 min.", "r²SCAN relaxation, 3 runs (6 atoms): from 11 s (75 k-points, 3 steps) to 43 s (160 k-points, 9 steps) on 4 vCPUs (Intel Xeon), summing to 65 s.", "r²SCAN relaxation, 2 runs (6 atoms, 6 steps): 9 s (200 k-points) and 29 s (400 k-points) on 16 vCPUs (Intel Xeon).", "r²SCAN single point with band energies (6 atoms, 200 k-points, bands at 168 k-points): 7 s on 16 vCPUs (Intel Xeon).", "Together these used 35 vCPU-minutes."]}}